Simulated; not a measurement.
{"formula": "La3MgFe8", "space_group": "R3m", "property": "electric field gradients and quadrupole couplings", "method": {"name": "r²SCAN", "program": "dft", "known_error": "In our tests on 74 crystals, none a known magnet or with a U, 83 quadrupole couplings lay typically 10% from the measured ones, but small ones can be far off, and in four salts with nearly degenerate d orbitals Fe's Mössbauer splittings were mostly 1.6 to 3 times too large."}, "notes": ["The gradients are for atoms at rest. Vzz is the tensor's principal value of largest size. A coupling is the size of eQVzz/h, for the isotope's tabulated quadrupole moment Q (Stone, IAEA, INDC(NDS)-0833, 2021). A site's number counts its element's sites in the structure's order.", "The gradients are those of the magnetic state, whose order, uneven filling of the orbitals or slight distortion can give a site a gradient or an asymmetry that the structure's symmetry forbids. Where it makes a site's atoms differ, the largest is given. An NQR line leaves out the hyperfine field of that order, which would split it.", "The remaining notes are on the crystal's structure and ground state.", "r²SCAN puts the magnetic metals Cr, Fe and Co too low in energy beside many of their compounds, so one that has been made can seem unstable, most of all where that element is among its competing phases.", "r²SCAN can give a metal moments that are too large, or that the real one lacks, and can choose the wrong order."], "caution": "Some of these results are doubtful; see the notes after them.", "values": {"sites": {"La1": {"Vzz_1e21_V_per_m2": 16.4, "asymmetry": 0.0, "Vzz_axis": "along c (towards a neighbouring La)", "isotope": "139La", "quadrupole_coupling_size_MHz": 81.5, "highest_NQR_line_MHz": 17.5}, "La2": {"Vzz_1e21_V_per_m2": -2.8, "asymmetry": 0.0, "Vzz_axis": "along c (towards a neighbouring La)", "isotope": "139La", "quadrupole_coupling_size_MHz": 13.9, "highest_NQR_line_MHz": 2.98}, "La3": {"Vzz_1e21_V_per_m2": -13.3, "asymmetry": 0.0, "Vzz_axis": "along c (towards a neighbouring Mg)", "isotope": "139La", "quadrupole_coupling_size_MHz": 66.1, "highest_NQR_line_MHz": 14.2}, "Mg": {"Vzz_1e21_V_per_m2": -0.03}, "Fe1": {"Vzz_1e21_V_per_m2": -8.73, "asymmetry": 0.0}, "Fe2": {"Vzz_1e21_V_per_m2": -7.57, "asymmetry": 0.0}, "Fe3": {"Vzz_1e21_V_per_m2": -8.21, "asymmetry": 0.22}, "Fe4": {"Vzz_1e21_V_per_m2": -8.34, "asymmetry": 0.24}}}, "structure": {"cell": {"a": 5.247, "c": 25.749}, "sites": [["La", "3a", 0, 0, 0], ["La", "3a", 0, 0, 0.1279], ["La", "3a", 0, 0, 0.5064], ["Mg", "3a", 0, 0, 0.6297], ["Fe", "3a", 0, 0, 0.316], ["Fe", "3a", 0, 0, 0.8158], ["Fe", "9b", 0.1686, 0.8314, 0.397], ["Fe", "9b", 0.1675, 0.8325, 0.9023]], "relaxed_in": "r²SCAN", "starting_structure": "a guess, made by putting other elements into a known structure and scaling its cell"}, "ground_state": {"method": "r²SCAN", "program": "dft", "energy_above_hull_meV_per_atom": 229, "magnetic_order": "ferromagnetic"}, "notes_on_the_results": {"notes": ["At Mg, Fe1, Fe2, Fe3 and Fe4, a coarser mesh of k-points may change the gradient by up to a quarter, or by 0.04 × 10²¹ V/m² where it is small.", "At Mg the asymmetry comes out as 0.00, and 25Mg's coupling and highest NQR line as 0.126 and 0.038 MHz. Only Vzz is given as a value, and it shows only that the gradient is near zero, since in a metal so small a one may be mostly the k-mesh's noise."]}, "run_times": {"this_property": ["r²SCAN single point with electric field gradients, 2 runs (12 atoms, spin-polarised): 57 s (500 k-points) and 94 s (864 k-points) on 16 vCPUs."]}}